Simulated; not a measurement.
{"formula": "La6SnBi", "space_group": "P4/mmm", "property": "electric field gradients and quadrupole couplings", "method": {"name": "r²SCAN", "program": "dft", "known_error": "In our tests on 74 crystals, 83 quadrupole couplings of various elements lay typically 10% from the measured ones, and within 25% four times in five, though small ones can be far off."}, "notes": ["The gradients are for atoms at rest. Vzz is the tensor's principal value of largest size. A coupling is the size of eQVzz/h, for the isotope's tabulated quadrupole moment Q (Stone, IAEA, INDC(NDS)-0833, 2021, and for Bi arXiv:2503.19488). A site's number counts its element's sites in the structure's order. The gradients are calculated with harder PAW data than usual, which can change the gradients at elements other than Bi by about a tenth.", "Spin–orbit coupling is left out, which can move the gradients at and beside Sn and Bi. In our tests it moved some heavy elements' by next to nothing, and Bi's in Bi₂Se₃ by over half.", "At La1, La2, La3 and Sn, a coarser mesh of k-points may change the gradient by up to a quarter, or by 0.04 × 10²¹ V/m² where it is small."], "structure": {"cell": {"a": 5.055, "c": 10.117}, "sites": [["La", "1a", 0, 0, 0], ["La", "1b", 0, 0, 0.5], ["La", "4i", 0, 0.5, 0.246], ["Sn", "1c", 0.5, 0.5, 0], ["Bi", "1d", 0.5, 0.5, 0.5]], "relaxed_in": "r²SCAN", "starting_structure": "a calculated one from the Alexandria database"}, "values": {"sites": {"La1": {"Vzz_1e21_V_per_m2": 14.2, "asymmetry": 0.0, "isotope": "139La", "quadrupole_coupling_size_MHz": 70.8, "highest_NQR_line_MHz": 15.2}, "La2": {"Vzz_1e21_V_per_m2": 8.04, "asymmetry": 0.0, "isotope": "139La", "quadrupole_coupling_size_MHz": 40.1, "highest_NQR_line_MHz": 8.59}, "La3": {"Vzz_1e21_V_per_m2": 11.3, "asymmetry": 0.0, "isotope": "139La", "quadrupole_coupling_size_MHz": 56.1, "highest_NQR_line_MHz": 12.0}, "Sn": {"Vzz_1e21_V_per_m2": -0.22, "asymmetry": 0.0}, "Bi": {"Vzz_1e21_V_per_m2": -0.62, "asymmetry": 0.0, "Vzz_axis": "along c", "isotope": "209Bi", "quadrupole_coupling_size_MHz": 6.35, "highest_NQR_line_MHz": 1.06}}}, "ground_state": {"method": "r²SCAN", "program": "dft", "energy_above_hull_meV_per_atom": 40, "magnetic_order": "none"}, "notes_on_the_results": {"notes": ["By Löwdin's projections, Bi's p orbital along the axis of Vzz holds 1.22 electrons, and the two across it 1.22 each on average. These counts move charge from anions to cations, so they compare only between sites with like neighbours, and to about 0.03 electron. In our tests an imbalance of under 0.2 electron followed the gradient poorly."]}, "run_times": {"this_property": ["r²SCAN single point with electric field gradients (8 atoms, 1,536 k-points, 800 eV cutoff): 48 s on 16 vCPUs (AMD EPYC).", "r²SCAN single point with electric field gradients (8 atoms, 810 k-points, 800 eV cutoff): 73 s on 4 vCPUs (AMD EPYC).", "r²SCAN single point (8 atoms, 384 k-points): 27 s on 4 vCPUs (AMD EPYC).", "Together these used 19 vCPU-minutes."]}}